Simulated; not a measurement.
{"property": "how strain changes a hop's barrier", "host": "zircon-type ZrSiO4", "formula": "ZrSiO4", "defect": "an interstitial Mg", "symbol": "Mg_i", "method": "Plane-wave PAW DFT, in a supercell of 180 sites with one k-point away from Γ, Gaussian smearing of 0.01 eV and no symmetry, at 0 K and without vibrations, dispersion or spin–orbit coupling. The starts are the lowest form and the highest saddle of the lowest path for long-range travel that a search with elastic bands had found in r²SCAN, without strain and with an older build. r²SCAN relaxed the atoms to 0.005 eV/Å without strain, and to 0.01 at each strain of the series. The saddle, to twice those forces, came from a minimum-mode search that tested its curvature and order once but not its ends, and was mostly followed by relaxations across that mode and our own Newton steps along it. HSE06 and PBEsol each moved the atoms again, without strain. Each method has its own lattice and elastic constants, and its cutoff's middle is 570 eV in r²SCAN, 510 eV in HSE06 and 510 eV in PBEsol. Each relaxed cell was searched for lower electronic states. A strained one starts from the unstrained structure and magnetic order, so another form may come lower under strain. Dipoles come from the stress less the perfect supercell's, averaged over the defect's own symmetry. Charged formation energies have Kumagai and Oba's correction, with r²SCAN's static permittivity and its slope in the strain. Their dipoles take the band edge's own slope, in place of the program's estimated offset. A barrier is a plain difference of energies.", "known_error": "This kind missed its check against measurements. The main methods missed five measured migration volumes, all small, by 93% of their mean size on average. Only one was in a host with a gap, germanium, where r²SCAN has the right sign but over twice the size. No saddle's anisotropy was checked. A migration volume can depend on the supercell's size, mostly in oxides and Ge. In r²SCAN a larger supercell changed 13 of 77 migration volumes by over 10% and 0.5 Å³, with a median of 19% among those. Ten of them were among the 32 in oxides, and two among the five in Ge.", "definitions": "Strain and stress are positive in tension. The conventional cell's a lies along x and its b in the plane of x and y, and tensors are listed as xx, yy, zz, yz, xz and xy. The elastic dipole is minus the formation energy's slope in the strain, with the atoms' chemical potentials fixed. The relaxation volume is that energy's slope in the pressure, where 1 Å³ is 6.24 meV/GPa. It's the crystal's change of volume at a fixed number of sites. An atom's listed neighbours are only its nearest, and may leave out bonds that are over about a tenth longer. A charged defect's values depend on where its electrons go, and have the Fermi level tied to the valence band's top unless they name the conduction band. Where a strain splits either edge, dipoles and slopes take its mean. The barrier is the saddle's energy over the lowest form's, which needn't lie beside it, and leaves out the defect's formation. The migration dipole is the saddle's less the mean over the lowest form's orientations, and a positive migration volume means that pressure raises the barrier. Under biaxial strain the crystal is a film on the named plane with a free face, and under uniaxial stress a bar along the named direction with free sides, both by linear elasticity. Slopes are for the printed orientation under each equivalent plane or direction. The series takes at each sign the one that lowers the energy most, as if the defect could turn, and does so for the form and the saddle separately, so it gives the easiest copy of this hop, which needn't be enough for long-range travel. The barrier's slopes hold only while a strain splits the lowest form's orientations by less than kT.", "notes": ["This charge needn't be the stable one at a given Fermi level.", "Without strain, one such path runs only along one line, or any equivalent one, and the search found none as low that spreads further."], "host_crystal": {"space_group": "I4_1/amd", "a_b_c_Å": {"r²SCAN": [6.623, 6.623, 5.988], "HSE06": [6.616, 6.616, 5.966], "PBEsol": [6.616, 6.616, 5.976]}, "volume_per_atom_Å3": {"r²SCAN": 10.94, "HSE06": 10.88, "PBEsol": 10.9}, "bulk_modulus_GPa": {"r²SCAN": 223, "HSE06": 223, "PBEsol": 217}, "elastic_constants_in_r²SCAN_GPa": {"C11": 417, "C12": 66, "C13": 154, "C33": 480, "C44": 110, "C66": 49}, "band_gap_eV": {"r²SCAN": 5.24, "HSE06": 6.49, "PBEsol": 4.7}, "gap_under_pressure_meV_per_GPa": {"r²SCAN": 27.6, "HSE06": 27.5, "PBEsol": 25.8}}, "lowest_form": {"charge": 2, "net_spin_μB": 0, "structure_in_r²SCAN": {"point_group_within_0.1_Å": "2", "in_words": "One Mg lies between the sites, with 6 O at 1.91 to 2.12 Å and 2 Si at 2.52 Å.", "nearest_atoms_Å": ["Mg 0.00 0.00 0.00", "O 1.86 -0.30 0.32", "O -1.86 -0.30 -0.31", "O -0.42 1.65 1.13", "O 0.42 1.65 -1.13", "O 0.41 -1.37 -1.57", "O -0.41 -1.37 1.57", "Si -1.81 -1.59 0.74", "Si 1.81 -1.58 -0.74"]}, "Bader_charges_and_volumes_in_r²SCAN": "Mg +1.73 e and 4.1 Å³; the perfect host's O -1.52 e and 13.3 Å³; the perfect host's Si +3.32 e and 2.8 Å³; the perfect host's Zr +2.77 e and 9.6 Å³", "elastic_dipole_eV": {"r²SCAN": [17.8, 9.9, 5.5, 0.0, -0.6, 0.0], "HSE06": [17.6, 9.6, 6.2, 0.0, -0.8, 0.0], "PBEsol": [16.4, 9.2, 6.3, 0.0, -1.1, 0.0]}, "relaxation_volume_Å3": {"r²SCAN": 8.7, "HSE06": 8.7, "PBEsol": 8.4}, "relaxation_volume_with_the_Fermi_level_at_the_conduction_band_Å3": {"r²SCAN": 17.5, "HSE06": 17.5, "PBEsol": 16.7}}, "saddle": {"charge": 2, "net_spin_μB": 0, "structure_in_r²SCAN": {"point_group_within_0.1_Å": "2", "in_words": "One Mg lies between the sites, with 4 O at 1.89 to 1.93 Å, 1 Si at 2.47 Å and 1 Zr at 2.72 Å.", "nearest_atoms_Å": ["Mg 0.00 0.00 0.00", "O 1.79 -0.40 0.44", "O -0.40 1.79 -0.44", "O -1.62 -0.41 0.97", "O -0.40 -1.62 -0.98", "Si -1.74 -1.75 -0.01", "Zr 1.92 1.92 0.00"]}, "Bader_charges_and_volumes_in_r²SCAN": "Mg +1.73 e and 4.3 Å³", "elastic_dipole_eV": {"r²SCAN": [16.5, 16.5, 5.4, -1.0, 1.0, -0.4], "HSE06": [16.3, 16.3, 6.1, -1.0, 1.0, -0.4], "PBEsol": [15.3, 15.3, 6.2, -1.1, 1.1, -0.3]}, "relaxation_volume_Å3": {"r²SCAN": 10.2, "HSE06": 10.2, "PBEsol": 9.9}, "relaxation_volume_with_the_Fermi_level_at_the_conduction_band_Å3": {"r²SCAN": 19.0, "HSE06": 19.0, "PBEsol": 18.1}}, "hop": {"largest_moves_between_its_ends": "Mg by (-0.2, 0.2, -1.5) Å", "barrier_eV": {"r²SCAN": 0.32, "HSE06": 0.31, "PBEsol": 0.29}, "migration_dipole_eV": {"r²SCAN": [2.6, 2.6, -0.1, -1.0, 1.0, -0.4], "HSE06": [2.7, 2.7, -0.1, -1.0, 1.0, -0.4], "PBEsol": [2.5, 2.5, -0.1, -1.1, 1.1, -0.3]}, "migration_volume_Å3": {"r²SCAN": 1.5, "HSE06": 1.5, "PBEsol": 1.4}, "slopes_of_the_barrier": {"meV_per_%_of_biaxial_strain": {"(0 0 1)": {"r²SCAN": -53, "HSE06": -54, "PBEsol": -50}}, "meV_per_%_of_strain_under_uniaxial_stress": {"[1 0 0], [0 1 0]": {"r²SCAN": -25, "HSE06": -26, "PBEsol": -24}}}, "classical_rates_with_an_assumed_prefactor_of_1e13_per_s": {"at_400_°C": {"log10_of_hops_per_s": {"r²SCAN": 10.6, "HSE06": 10.7, "PBEsol": 10.8}, "factor_at_1_GPa_of_pressure": {"r²SCAN": 0.85, "HSE06": 0.85, "PBEsol": 0.86}, "range_of_the_methods_in_decades": 0.2}}}, "agreement_of_the_methods": "Each of the defect's volumes and slopes has 3 methods. Of the 7 that aren't close to zero, they agree on every sign, and their range is a median 5% of the largest size.", "series_in_r²SCAN": {"hydrostatic_pressure": {"volume_change_%": [-1.5, 0.0, 1.5], "pressure_GPa": [3.48, 0.0, -3.21], "lowest_form": {"mean_distance_from_Mg_to_its_6_nearest_O_Å": [2.016, 2.025, 2.035]}, "saddle": {"mean_distance_from_Mg_to_its_4_nearest_O_Å": [1.906, 1.911, 1.916]}, "barrier_eV": [0.355, 0.325, 0.294]}, "biaxial_strain_on_(0 0 1)": {"strain_%": [-2.0, -1.0, 0.0, 1.0, 2.0], "stress_GPa": [-8.51, -4.05, 0.0, 3.64, 6.89], "volume_change_per_unit_strain": 1.36, "lowest_form": {"mean_distance_from_Mg_to_its_6_nearest_O_Å": [2.003, 2.014, 2.025, 2.037, 2.05]}, "saddle": {"mean_distance_from_Mg_to_its_4_nearest_O_Å": [1.894, 1.902, 1.911, 1.921, 1.932]}, "barrier_eV": [0.437, 0.379, 0.325, 0.273, 0.222]}, "uniaxial_stress_along_[1 0 0]_unless_another_is_named": {"strain_%": [-1.0, 0.0, 1.0], "stress_GPa": [-3.81, 0.0, 3.53], "volume_change_per_unit_strain": 0.65, "lowest_form": {"direction": ["[0 1 0]", null, "[1 0 0]"], "mean_distance_from_Mg_to_its_6_nearest_O_Å": [2.019, 2.025, 2.03]}, "saddle": {"mean_distance_from_Mg_to_its_4_nearest_O_Å": [1.907, 1.911, 1.916]}, "barrier_eV": [0.392, 0.325, 0.34]}}, "run_times": ["r²SCAN relaxation and search for lower states of the perfect supercell, in the DFT code (180 atoms): 416 s on 8 vCPUs (AMD EPYC).", "r²SCAN relaxation and search for lower states, in the DFT code (181 atoms): 1,066 s on 8 vCPUs (Intel Xeon).", "r²SCAN relaxations and searches for lower states under strain of the perfect supercell, in the DFT code, 4 runs (180 atoms): 612 to 976 s each on 8 vCPUs (AMD EPYC).", "r²SCAN relaxations and searches for lower states under strain, in the DFT code (181 atoms): 4,327 s on 8 vCPUs (Intel Xeon).", "r²SCAN saddle search and search for lower states, in the DFT code (181 atoms): 2,679 s on 8 vCPUs (Intel Xeon).", "r²SCAN saddle searches and searches for lower states under strain, in the DFT code (181 atoms): 2,361 s on 8 vCPUs (AMD EPYC).", "HSE06 relaxation and search for lower states of the perfect supercell, in the DFT code (180 atoms): 40 s on one H100.", "HSE06 relaxation and search for lower states, in the DFT code (181 atoms): 36 s on one H100.", "HSE06 saddle search and search for lower states, in the DFT code (181 atoms): 35 s on one H100.", "PBEsol relaxation and search for lower states of the perfect supercell, in the DFT code (180 atoms): 130 s on 8 vCPUs (AMD EPYC).", "PBEsol relaxation and search for lower states, in the DFT code (181 atoms): 94 s on 8 vCPUs (AMD EPYC).", "PBEsol saddle search and search for lower states, in the DFT code (181 atoms): 150 s on 8 vCPUs (AMD EPYC 9755)."]}